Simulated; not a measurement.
{"formula": "Mg4Ir2Au", "space_group": "I4/mmm", "property": "optical response and colour of a metal", "method": {"name": "r²SCAN", "program": "dft", "known_error": "In our tests on 21 metals, its reflectance near 633 nm missed the measured one by 4 percentage points in the median, but by 19 to 28 in copper, TiN and AuAl₂, and in an earlier test by 38 in VN."}, "notes": ["The spectrum is that of independent particles, without local fields or spin–orbit coupling. The free electrons' damping isn't calculated, but taken as 0.1 eV. The transitions between bands are smeared by 0.1 eV, and their lifetimes, which would smooth peaks and dips, are left out.", "A reflectance is a flat surface's at normal incidence, and the colour is that of its mirror reflection in daylight. They and ε are means over polarisations. The film is free-standing and has that mean ε, and the sunlight is AM1.5G. The sphere is far smaller than the wavelength, and a value for a range is a mean over photon energy.", "The lowest plasmon is taken as the first energy at which ε₁ rises through zero with an ε₂ under 2, or under 5 if that zero is sharp. The strongest peak of energy loss can lie far higher. Over 8 eV ε₁ often grazes zero, so the plasmon can be many eV wide, and another zero could have counted. Its energy hasn't been tested against measurement."], "structure": {"cell": {"a": 6.276, "c": 6.203}, "sites": [["Mg", "8f", 0.25, 0.25, 0.25], ["Ir", "4c", 0, 0.5, 0], ["Au", "2a", 0, 0, 0]], "relaxed_in": "r²SCAN", "starting_structure": "a calculated one from the Alexandria database"}, "values": {"unscreened_plasma_energy_of_free_electrons_eV": 4.68, "least_unscreened_plasma_energy_over_polarisations_eV": 2.22, "polarisation_of_plasmon_and_onset": "across c", "lowest_plasmon_eV": 12.05, "interband_onset_eV": null, "reflectance_percent": {"450 nm": 51, "550 nm": 51, "633 nm": 54, "650 nm": 54}, "permittivity_at_633_nm": {"ε1": -0.37, "ε2": 17}, "interband_ε2": {"0.5 eV": 59, "0.75 eV": 21, "1 eV": 18, "1.25 eV": 16, "1.5 eV": 15, "2 eV": 16, "3 eV": 14, "5 eV": 4.2}, "plasmonic_quality_−ε1/ε2_at_633_nm": 0.02, "colour_CIELAB": {"L*": 77, "a*": 1, "b*": 0, "C*": 1}, "sunlight_absorbed_by_an_opaque_piece_percent": 41, "daylight_through_a_10_nm_film_percent": 29, "width_of_hyperbolic_range_eV": 0.72, "absorption_of_a_small_sphere_in_water_um2_per_um3": {"400 to 700 nm": 18, "700 to 1350 nm": 5.8}, "mean_interband_ε2_from_800_to_2500_nm": 21}, "ground_state": {"method": "r²SCAN", "program": "dft", "energy_above_hull_meV_per_atom": 60, "magnetic_order": "none"}, "notes_on_the_results": {"notes": ["The free electrons' plasma energy is 4.68 eV (5.5 across c and 2.2 along c). The plasmon is given for light polarised across c, where the crystal conducts best. That polarisation's ε₁ first rises through zero at 6.60 eV, but with an ε₂ of 2.3 that is too damped to count as a plasmon. With such a loss a zero counts only if its width is under a fifth of its energy, and this one's width is 1.54 eV. The lowest zero that is sharp, or has little loss, is the plasmon at 12.05 eV.", "For light polarised across c, the ε₂ of the transitions between bands is already over 1 at 0.3 eV, the lowest energy that is looked at, so no onset is given. A clear window, in which it stays under 1 just above the plasmon, is looked for only where the plasmon lies under 5 eV.", "At 633 nm, by axis, ε is −4.4 + 14i across c and 7.7 + 21i along c. Depending on the polarisation, it reflects 55% across c and 50% along c, a contrast of 5 points.", "The absorption of a small sphere of it in water has no strong, clear peak between 0.5 and 5 eV, but rises to 123 μm² per μm³ by 5 eV. The sphere's plasmon needs ε₁ near −3.5 and a small ε₂.", "From 0.48 eV to 1.20 eV the crystal is hyperbolic: ε₁ is negative for one polarisation and positive for another, and in both larger in size than ε₂. The loss matters least at 0.76 eV, where ε is −64 + 33i across c and 21 + 10i along c. Its lower end is set by the positive ε₁, and just beyond it ε is 8.7 + 9.6i along c. Its upper end is set by the positive ε₁, and just beyond it ε is 21 + 21i along c."]}, "run_times": {"this_property": ["r²SCAN single point with independent-particle optics (7 atoms, 8×8×8 k-mesh, 94 bands, k·p interpolation between the k-points): 70 s on 4 vCPUs (Intel Xeon)."]}}